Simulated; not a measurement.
{"formula": "Rb8Bi2Se", "space_group": "Immm", "property": "electric field gradients and quadrupole couplings", "method": {"name": "r²SCAN+rVV10", "program": "dft", "known_error": "In our tests on 74 crystals, 83 quadrupole couplings of various elements lay typically 10% from the measured ones, and within 25% four times in five, though small ones can be far off."}, "notes": ["The gradients are for atoms at rest. Vzz is the tensor's principal value of largest size. A coupling is the size of eQVzz/h, for the isotope's tabulated quadrupole moment Q (Stone, IAEA, INDC(NDS)-0833, 2021, and for Bi arXiv:2503.19488). A site's number counts its element's sites in the structure's order. The gradients are calculated with harder PAW data than usual, which can change the gradients at elements other than Bi by about a tenth.", "Spin–orbit coupling is left out, which can move the gradients at and beside Bi. In our tests it moved some heavy elements' by next to nothing, and Bi's in Bi₂Se₃ by over half.", "The remaining notes are on the crystal's structure and ground state.", "The ground state's two gaps alone don't show whether spin–orbit coupling has inverted the bands.", "Without spin–orbit coupling, the gap in r²SCAN+rVV10 of a compound of Pb, Bi or Po can be far wider than the real one, as it is in PbTe and Bi₂Te₃.", "With spin–orbit coupling a gap in r²SCAN+rVV10 is usually too narrow, unless the bands are inverted, so it needn't be nearer the real one than the gap without."], "values": {"sites": {"Rb1": {"Vzz_1e21_V_per_m2": -1.82, "asymmetry": 0.24, "isotope": "87Rb", "quadrupole_coupling_size_MHz": 5.88, "highest_NQR_line_MHz": 2.97}, "Rb2": {"Vzz_1e21_V_per_m2": 4.22, "asymmetry": 0.46, "isotope": "87Rb", "quadrupole_coupling_size_MHz": 13.6, "highest_NQR_line_MHz": 7.04}, "Rb3": {"Vzz_1e21_V_per_m2": 2.32, "asymmetry": 0.54, "isotope": "87Rb", "quadrupole_coupling_size_MHz": 7.49, "highest_NQR_line_MHz": 3.92}, "Bi": {"Vzz_1e21_V_per_m2": -13.7, "asymmetry": 0.41, "Vzz_axis": "along a", "isotope": "209Bi", "quadrupole_coupling_size_MHz": 140, "highest_NQR_line_MHz": 23.0}, "Se": {"Vzz_1e21_V_per_m2": 7.04, "asymmetry": 0.09}}}, "structure": {"cell": {"a": 6.215, "b": 8.336, "c": 18.841}, "sites": [["Rb", "4g", 0, 0.255, 0], ["Rb", "4i", 0, 0, 0.1979], ["Rb", "8l", 0, 0.2468, 0.3585], ["Bi", "4j", 0.5, 0, 0.3236], ["Se", "2b", 0, 0.5, 0.5]], "relaxed_in": "r²SCAN+rVV10", "starting_structure": "a calculated one from the Alexandria database"}, "ground_state": {"method": "r²SCAN+rVV10", "program": "dft", "energy_above_hull_meV_per_atom": 17, "magnetic_order": "none"}, "notes_on_the_results": {"notes": ["By Löwdin's projections, Bi's p orbital along the axis of Vzz holds 1.61 electrons, and the two across it 1.57 each on average. These counts move charge from anions to cations, so they compare only between sites with like neighbours, and to about 0.03 electron. In our tests an imbalance of under 0.2 electron followed the gradient poorly."]}, "run_times": {"this_property": ["r²SCAN+rVV10 single point with electric field gradients (11 atoms, 72 k-points, 800 eV cutoff): 2.4 min on 4 vCPUs (Intel Xeon).", "r²SCAN+rVV10 single point (11 atoms, 72 k-points): 48 s on 4 vCPUs (Intel Xeon).", "Together these used 13 vCPU-minutes."]}}